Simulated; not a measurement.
{"formula": "CsSnSe3", "space_group": "P-1", "property": "Seebeck coefficient against doping and temperature", "of": {"carriers": "holes"}, "method": {"name": "Boltzmann equation at a constant relaxation time, on HSE06's bands with spin–orbit coupling, as our own script fitted them to its levels and r²SCAN's", "program": "The DFT code and BoltzTraP2 26.3.1", "known_error": "In our only tests with gaps over 1 eV in r²SCAN, on three oxides and TiCoSb, whose gaps reach 2.2 eV, it fell short of all 14 measured coefficients, typically by a third."}, "notes": ["BoltzTraP2 interpolated the bands from 436 k-points that symmetry leaves distinct, and misses further points near the edges by about 1 meV.", "Each mass is that of one parabolic band with as many holes and the same conductivity or Seebeck coefficient.", "The values without an axis are for grains of all orientations side by side. In so low a symmetry the axes are the conductivity's principal ones, which are found anew at each doping and temperature.", "While one sign of carrier conducts, the coefficient depends on how the relaxation time changes with energy, and not on its length. The second set of values has scattering in proportion to the density of states, which in doped crystals missed measurements by more, nearly always falling short, and sometimes had the wrong sign.", "The highest power factor is sought among the dopings of 10¹⁷ to 10²¹ per cm³ that give the coefficient the carriers' own sign, and leave the Fermi level within 0.5 eV of the gap.", "Doping only moves the Fermi level in the static crystal's bands, which is crude at 10²¹ per cm³. Phonon drag and polarons are left out, and whether the crystal can be so doped or so heated isn't calculated.", "The remaining notes are on the crystal's structure and ground state.", "The gap in r²SCAN+rVV10 is typically 20 to 30% too narrow, by our tests."], "structure": {"cell": {"a": 7.13, "b": 7.112, "c": 8.08, "alpha": 93.55, "beta": 115.83, "gamma": 109.27}, "sites": [["Cs", "2i", 0.231, 0.1892, 0.3693], ["Sn", "2i", 0.2236, 0.5143, 0.9271], ["Se", "2i", 0.1851, 0.6228, 0.6148], ["Se", "2i", 0.228, 0.6986, 0.2115], ["Se", "2i", 0.3358, 0.2091, 0.9476]], "relaxed_in": "r²SCAN+rVV10", "starting_structure": "a calculated one from the Materials Project"}, "values": {"net_doping_per_cm3": [1e+18, 1e+19, 1e+20, 1e+21], "seebeck_coefficient_microvolt_per_K": {"300 K": [636, 438, 247, 86], "600 K": [724, 525, 328, 141], "900 K": [764, 566, 368, 173]}, "seebeck_coefficient_with_scattering_by_density_of_states_microvolt_per_K": {"300 K": [547, 350, 166, 23], "600 K": [654, 456, 261, 87], "900 K": [713, 515, 318, 132]}, "seebeck_coefficient_by_axis_microvolt_per_K": {"best conducting": {"300 K": [631, 433, 242, 72], "600 K": [712, 514, 316, 128], "900 K": [752, 553, 355, 187]}, "second": {"300 K": [650, 452, 257, 106], "600 K": [741, 543, 346, 159], "900 K": [781, 583, 385, 162]}, "third": {"300 K": [627, 430, 240, 82], "600 K": [716, 518, 321, 134], "900 K": [756, 558, 360, 164]}}, "conductivity_over_relaxation_time_1e18_per_ohm_m_s": {"300 K": [0.019, 0.19, 1.8, 13], "600 K": [0.012, 0.12, 1.2, 9.9], "900 K": [0.009, 0.09, 0.88, 7.6]}, "conductivity_over_relaxation_time_by_axis_1e18_per_ohm_m_s": {"best conducting": {"300 K": [0.027, 0.27, 2.6, 18], "600 K": [0.017, 0.17, 1.6, 12], "900 K": [0.011, 0.11, 1.1, 9.5]}, "second": {"300 K": [0.018, 0.18, 1.8, 14], "600 K": [0.014, 0.14, 1.3, 12], "900 K": [0.011, 0.11, 1.0, 9.2]}, "third": {"300 K": [0.011, 0.11, 1.1, 7.8], "600 K": [0.0072, 0.072, 0.7, 5.5], "900 K": [0.005, 0.05, 0.49, 4.1]}}, "fermi_level_below_the_valence_band_top_eV": {"300 K": [-0.12, -0.06, 0.01, 0.1], "600 K": [-0.31, -0.2, -0.07, 0.07], "900 K": [-0.53, -0.35, -0.17, 0.02]}, "conductivity_mass_in_electron_masses": {"300 K": [1.5, 1.5, 1.5, 2.1], "600 K": [2.3, 2.3, 2.3, 2.9], "900 K": [3.1, 3.1, 3.2, 3.7]}, "seebeck_mass_in_electron_masses": {"300 K": [3.0, 3.0, 3.1, 3.0], "600 K": [3.0, 3.0, 3.0, 2.8], "900 K": [2.7, 2.7, 2.7, 2.5]}, "highest_power_factor_over_relaxation_time_1e10_W_per_m_K2_s": {"300 K": 14, "600 K": 21, "900 K": 23}, "doping_at_that_power_factor_per_cm3": {"300 K": 3e+20, "600 K": 6e+20, "900 K": 8e+20}, "seebeck_coefficient_at_that_power_factor_microvolt_per_K": {"300 K": 159, "600 K": 183, "900 K": 192}, "gap_of_these_bands_eV": 1.89}, "ground_state": {"method": "r²SCAN+rVV10", "program": "dft", "energy_above_hull_meV_per_atom": 0, "magnetic_order": "none"}, "notes_on_the_results": {"notes": ["The bands are r²SCAN's, corrected by a fit to HSE06's own levels at 49 k-points. Near the edges the fit misses a point that is left out of it by about 12 meV, on average.", "The bands have a gap of 1.89 eV, against a gap of 1.34 eV in r²SCAN with spin–orbit coupling.", "Within 0.3 eV of their top, the valence bands have maxima at the zone-boundary point k = (0.5, −0.5, 0) (one valley), at a point near k = (0.2, 0.25, −0.47) (2 valleys, 0.03 eV lower) and at the zone-boundary point k = (0, 0.5, −0.5) (one valley, 0.12 eV lower). Here k is in the reciprocal axes of the conventional cell. Valleys with a barrier of under 15 meV between them count as one."]}, "run_times": {"this_property": ["r²SCAN single point, 2 runs (10 atoms): 12 s (36 k-points) and 38 s (144 k-points) on 4 vCPUs (Intel Xeon 6975P-C).", "r²SCAN single point with band energies, 3 runs (10 atoms, 36 k-points): from 12 s (bands at 15 k-points) to 54 s (bands at 146 k-points) on 4 vCPUs (Intel Xeon), summing to 1.9 min.", "r²SCAN+SOC single point with band energies, 7 runs (10 atoms, 36 k-points): from 10 s (bands at 7 k-points) to 74 s (bands at 101 k-points) on 16 vCPUs, summing to 4.8 min.", "Gaussian-process model of a hybrid's correction to the bands, 4 runs: 3 s each on 4 vCPUs (Intel Xeon), summing to 12 s.", "HSE06+SOC single point with band energies, 3 runs (10 atoms, 12 k-points, light settings): from 83 s to 5.1 min (both of those: bands at 12 k-points) on 16 vCPUs, summing to 9.7 min.", "BoltzTraP2, band interpolation and Boltzmann transport (10 atoms, 9 bands, 436 irreducible k-points): 6 s on 4 vCPUs (Intel Xeon).", "BoltzTraP2, band interpolation and search for valleys (10 atoms, 9 bands, 436 irreducible k-points): 4 s on 4 vCPUs (Intel Xeon).", "Together these used 4.1 vCPU-hours."]}}